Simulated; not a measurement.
{"material": "amorphous Si₅₂B₄₈ oxynitride with 37% N", "family": "silicate glasses and oxynitrides", "design": {"base": "Si", "second": "B", "second_percent": 48, "third": null, "third_percent": 0, "fourth": null, "fourth_percent": 0, "nitrogen": 37}, "nominal_atomic_percent": {"B": 19.31, "N": 22.11, "O": 37.65, "Si": 20.92}, "method": "One cell of this glass, which learned potentials quenched from the melt and DFT then relaxed. One cell's values scatter about the glass's. Springs kept the hot anions from pairing. So fast a quench leaves more disorder than a real glass has, and the composition may really crystallise or unmix. VASP then calculated the cells in r²SCAN+rVV10 at one k-point, without spin. A cell counts as relaxed if no force is over 0.15 eV/Å. A learned potential proposes how the ions follow a strain or a field, and directions in which it slides are pinned. That can leave one cell's modulus a fifth too high. The moduli are Voigt's averages, an upper bound. Neighbours are counted within 1.32 times the cation's usual distance to its three nearest anions, and their means are over the cations. The mean bond length averages each kind of bond's median. The formation energy is from the elements' crystals and molecules, whose runs had their own cutoff and k-meshes, with no correction. The electrons' responses are plain r²SCAN's. The spectrum is of independent electrons on a finer mesh, with the empty bands raised by HSE06's shift. Tauc's line is fitted where α is 30,000 to 200,000 per cm, and no gap is given where it ends well below the cells' lowest transitions. The index is at 633 nm, from ε∞ in a finite field, with that spectrum's dispersion.", "check_against_measurements": {"summary": "Against measurements on dense films and bulk glasses of oxides and oxynitrides, this method's mean error, and its root-mean-square error in a change, were: density 1% low and 5% (45 cases); Young's modulus 18% low and 21% (29 cases); index 1% high and 3% (34 cases); dielectric constant κ 3% low and 37% (76 cases); Tauc gap 13% low and 23% (31 cases, and 1 with no value). Over amorphous materials of all sorts, they were 1% high and 2% for 50 bond lengths, and 1% high and 13% for 53 coordination numbers. No formation energy or thermal conductivity was compared.", "properties": {"density": {"bar": "met", "least_change_taken_as_resolved": "12%"}, "Young's modulus": {"bar": "missed, with an error in a change of 21% (23% among films), against a bar of 11% and 64% for predicting no change", "least_change_taken_as_resolved": "26%"}, "refractive index": {"bar": "missed, with an error in a change of 4.1% among films, against a bar of 3.5% and 19% for predicting no change", "least_change_taken_as_resolved": "7%"}, "dielectric constant κ": {"bar": "missed, with an error in a change of 37% (45% among films), against a bar of 15% and 90% for predicting no change", "least_change_taken_as_resolved": "57%"}, "Tauc gap": {"bar": "missed, with an error in a change of 23%, against a bar of 9% and 39% for predicting no change", "least_change_taken_as_resolved": "26%"}, "mean bond length": {"bar": "missed, with an error in a change of 2.7% among films, against a bar of 2% and 22% for predicting no change", "least_change_taken_as_resolved": "4%"}, "mean coordination number": {"bar": "missed, with an error in a change of 13% (15% among films), against a bar of 10% and 69% for predicting no change", "least_change_taken_as_resolved": "17%"}}}, "caution": "Some of these results are doubtful; see the notes after them.", "atoms_in_the_cell": {"B": 20, "N": 22, "O": 39, "Si": 21}, "density_g_per_cm3": 2.14, "youngs_modulus_gpa": 78.32, "mean_coordination": 3.439, "mean_bond_length_angstrom": 1.559, "formation_energy_ev_per_atom": -2.018, "bulk_modulus_gpa": 53.889, "shear_modulus_gpa": 31.135, "failures": [], "structure_from_the_learned_potential": {"cubic_cell_side_angstrom": 11.045, "positions_angstrom": {"B": [[7.774, 4.206, 6.365], [3.124, 5.114, 0.246], [4.563, 1.661, 3.357], [10.448, 2.601, 1.543], [2.181, 0.99, 7.977], [5.026, 9.336, 7.4], [8.806, 1.149, 8.137], [9.046, 3.704, 3.218], [1.779, 9.025, 5.709], [4.546, 1.463, 8.379], [10.147, 8.618, 10.969], [10.432, 9.983, 3.779], [10.895, 1.514, 6.889], [4.052, 3.687, 1.986], [6.04, 2.371, 1.482], [4.592, 5.875, 7.178], [10.229, 4.354, 10.91], [0.547, 6.698, 5.635], [9.808, 8.789, 8.621], [1.09, 8.569, 8.924]], "N": [[8.269, 0.323, 7.015], [10.236, 6.905, 5.368], [3.981, 1.134, 4.629], [8.039, 1.596, 9.276], [5.109, 9.022, 8.655], [3.651, 2.705, 2.926], [9.706, 9.825, 0.622], [7.708, 2.906, 6.49], [5.435, 3.682, 1.552], [10.204, 1.611, 5.598], [5.74, 1.43, 2.568], [2.244, 10.211, 5.651], [6.756, 10.269, 10.758], [3.579, 0.805, 7.488], [6.884, 2.052, 0.341], [9.637, 9.715, 5.002], [5.758, 7.724, 3.917], [7.902, 5.516, 6.195], [9.968, 2.622, 2.899], [4.879, 9.75, 6.095], [10.826, 0.077, 3.071], [6.864, 6.111, 1.754]], "O": [[1.223, 1.394, 7.08], [3.919, 4.606, 10.298], [7.314, 8.996, 5.809], [2.861, 3.578, 5.453], [1.298, 1.993, 4.105], [3.445, 6.008, 4.459], [8.396, 7.201, 3.871], [6.607, 4.066, 9.718], [6.176, 10.264, 3.795], [10.126, 1.54, 8.043], [1.958, 0.75, 9.33], [10.801, 3.798, 0.959], [3.153, 4.607, 1.505], [5.425, 0.654, 9.238], [9.037, 3.898, 10.466], [1.007, 7.203, 8.927], [0.161, 7.827, 0.277], [10.807, 5.391, 10.265], [3.264, 5.557, 7.065], [0.042, 9.314, 8.452], [7.497, 8.672, 1.852], [5.239, 6.559, 6.191], [8.001, 0.111, 2.026], [5.772, 4.976, 3.968], [7.783, 3.693, 2.716], [8.952, 8.841, 7.608], [4.609, 2.789, 8.565], [10.633, 1.457, 0.818], [1.083, 5.466, 5.633], [7.837, 1.132, 4.398], [9.495, 4.705, 4.017], [1.398, 7.796, 5.818], [2.143, 9.172, 9.509], [2.217, 6.116, 0.004], [9.422, 8.28, 9.829], [1.293, 10.604, 0.6], [3.87, 10.411, 10.8], [5.282, 5.435, 8.231], [10.646, 8.717, 3.179]], "Si": [[7.011, 7.393, 2.708], [3.684, 0.011, 5.891], [8.928, 5.854, 4.994], [8.432, 1.594, 5.827], [10.881, 10.965, 1.309], [5.21, 10.063, 9.927], [2.282, 10.549, 10.357], [5.081, 4.221, 9.261], [7.979, 9.92, 0.978], [5.998, 9.124, 4.897], [8.582, 9.829, 6.385], [6.977, 0.481, 3.217], [0.819, 6.583, 10.429], [10.8, 1.589, 3.977], [9.704, 8.128, 4.365], [2.797, 2.408, 4.356], [7.732, 3.05, 10.224], [6.878, 0.838, 10.217], [5.065, 6.3, 4.587], [2.668, 5.16, 5.615], [6.474, 4.706, 2.468]]}}, "structure_relaxed_by_dft": {"cubic_cell_side_angstrom": 11.049, "positions_angstrom": {"B": [[7.773, 4.195, 6.383], [3.132, 5.128, 0.261], [4.57, 1.659, 3.362], [10.432, 2.596, 1.552], [2.19, 0.995, 7.978], [5.016, 9.323, 7.396], [8.797, 1.15, 8.139], [9.056, 3.707, 3.217], [1.779, 9.041, 5.723], [4.547, 1.462, 8.381], [10.152, 8.624, 10.978], [10.425, 9.988, 3.78], [10.9, 1.513, 6.891], [4.071, 3.704, 2.003], [6.05, 2.377, 1.491], [4.596, 5.877, 7.178], [10.217, 4.361, 10.907], [0.547, 6.709, 5.633], [9.798, 8.785, 8.616], [1.093, 8.568, 8.912]], "N": [[8.257, 0.324, 7.016], [10.232, 6.907, 5.382], [3.975, 1.127, 4.625], [8.036, 1.592, 9.281], [5.1, 9.019, 8.652], [3.657, 2.706, 2.923], [9.719, 9.83, 0.634], [7.696, 2.894, 6.508], [5.448, 3.689, 1.555], [10.205, 1.615, 5.602], [5.747, 1.43, 2.568], [2.216, 10.241, 5.666], [6.766, 10.265, 10.768], [3.586, 0.812, 7.487], [6.894, 2.052, 0.351], [9.623, 9.715, 5.0], [5.76, 7.727, 3.909], [7.897, 5.502, 6.21], [9.969, 2.62, 2.911], [4.862, 9.738, 6.087], [10.84, 0.073, 3.077], [6.894, 6.13, 1.738]], "O": [[1.223, 1.399, 7.088], [3.909, 4.599, 10.313], [7.308, 8.988, 5.803], [2.876, 3.581, 5.448], [1.301, 2.005, 4.099], [3.459, 6.007, 4.45], [8.395, 7.193, 3.883], [6.597, 4.064, 9.73], [6.185, 10.275, 3.804], [10.116, 1.55, 8.039], [1.984, 0.758, 9.339], [10.752, 3.806, 0.971], [3.185, 4.649, 1.536], [5.433, 0.648, 9.246], [9.031, 3.91, 10.438], [1.023, 7.2, 8.926], [0.166, 7.826, 0.269], [10.818, 5.388, 10.266], [3.262, 5.573, 7.057], [0.035, 9.294, 8.432], [7.526, 8.687, 1.884], [5.256, 6.549, 6.185], [8.01, 0.117, 2.029], [5.802, 4.985, 3.953], [7.806, 3.706, 2.676], [8.936, 8.838, 7.604], [4.599, 2.786, 8.588], [10.633, 1.453, 0.826], [1.089, 5.476, 5.614], [7.847, 1.14, 4.394], [9.484, 4.704, 4.037], [1.392, 7.812, 5.82], [2.141, 9.19, 9.491], [2.217, 6.115, 0.005], [9.419, 8.308, 9.837], [1.303, 10.602, 0.601], [3.88, 10.4, 10.806], [5.275, 5.427, 8.236], [10.648, 8.703, 3.186]], "Si": [[7.024, 7.401, 2.712], [3.675, 0.005, 5.895], [8.928, 5.851, 5.017], [8.433, 1.597, 5.828], [10.896, 10.964, 1.315], [5.22, 10.051, 9.926], [2.292, 10.552, 10.36], [5.07, 4.219, 9.275], [7.993, 9.925, 0.986], [5.989, 9.127, 4.897], [8.569, 9.833, 6.386], [6.981, 0.485, 3.216], [0.823, 6.584, 10.428], [10.809, 1.586, 3.983], [9.701, 8.128, 4.374], [2.803, 2.409, 4.347], [7.73, 3.049, 10.22], [6.88, 0.834, 10.236], [5.078, 6.3, 4.577], [2.673, 5.162, 5.606], [6.499, 4.72, 2.444]]}}, "notes_on_the_results": {"known_limit": "Over the 6 cells of amorphous Si₅₂B₄₈ oxynitride with 37% N, 17 of the 116 B atoms have only two neighbours. The learned potential's fast quench often leaves such atoms, so boron's coordination here, and the properties that depend on it, needn't be a real glass's."}, "run_times": ["melt and quench on the learned potential PET-MAD-S 1.6 (with VASP's single points, to correct its pressure), 6 runs (97 to 102 atoms): 5,414 to 8,262 s each on 4 vCPUs (AMD EPYC).", "r²SCAN+rVV10 relaxation in VASP, 6 runs (97 to 102 atoms): 357 to 521 s each on 16 vCPUs (AMD EPYC).", "r²SCAN response to a field in VASP, 4 runs (97 to 102 atoms): 1,184 to 1,527 s each on 16 vCPUs (AMD EPYC).", "r²SCAN+rVV10 force constants in VASP, 4 runs (97 to 102 atoms): 342 to 993 s each on 16 vCPUs (AMD EPYC).", "r²SCAN+rVV10 elastic constants in VASP, 6 runs (97 to 102 atoms): 545 to 1,250 s each on 16 vCPUs (AMD EPYC).", "HSE06 levels in VASP, 4 runs (97 to 102 atoms): 117 to 247 s each on 16 vCPUs (AMD EPYC).", "r²SCAN optical spectrum in VASP, 4 runs (97 to 102 atoms): 336 to 519 s each on 16 vCPUs (AMD EPYC).", "r²SCAN response to a field in VASP (again, by damped steps, as the Born charges had missed their sum rule), 3 runs (99 to 102 atoms): 1,108 to 2,759 s each on 16 vCPUs (AMD EPYC, Intel Xeon)."]}